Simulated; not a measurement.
{"formula": "Ba3Be2O5", "space_group": "P2_1/c", "property": "spin–orbit splittings at the band edges", "method": {"name": "r²SCAN with spin–orbit coupling", "program": "dft", "known_error": "In our tests on 11 semiconductors with no atom heavier than tellurium, r²SCAN's split-off energies were typically 5% under the measured ones (in Carrier and Wei, arXiv:cond-mat/0403409), while its gaps are usually too narrow, and its spin splittings have had only one test against measurement (Sakano et al., arXiv:1205.3005)."}, "notes": ["The bands, and so the gap, were made self-consistent with spin–orbit coupling, with no atom moved.", "The crystal has an inversion, which with time reversal keeps every level twofold, so no band's spins are split.", "Coordinates of k are in the reciprocal axes of the conventional cell.", "The remaining notes are on the crystal's structure and ground state.", "The gap in r²SCAN is typically 20 to 30% too narrow, by our tests."], "values": {"r²SCAN_gap_without_the_coupling_eV": 4.13, "r²SCAN_gap_with_the_coupling_eV": 4.11, "valence_top_at": "zone-boundary point k = (0.5, 0, 0)", "conduction_bottom_at": "Γ", "valence_spin_splitting_meV": 0, "valence_spin_splitting_coefficient_α_eV_Å": 0, "conduction_spin_splitting_meV": 0, "conduction_spin_splitting_coefficient_α_eV_Å": 0}, "structure": {"cell": {"a": 3.981, "b": 10.152, "c": 8.36, "beta": 101.15}, "sites": [["Ba", "2a", 0, 0, 0], ["Ba", "4e", 0.4845, 0.1806, 0.6354], ["Be", "4e", 0.1481, 0.6016, 0.1356], ["O", "2c", 0, 0, 0.5], ["O", "4e", 0.0756, 0.7488, 0.0921], ["O", "4e", 0.4064, 0.5561, 0.2876]], "relaxed_in": "r²SCAN", "starting_structure": "a guess, made by putting other elements into another crystal's structure, and relaxing or resizing it with learned potentials"}, "ground_state": {"method": "r²SCAN", "program": "dft", "energy_above_hull_meV_per_atom": 10, "magnetic_order": "none"}, "notes_on_the_results": {"notes": ["Without the coupling, neither edge is a threefold level that lies clear of the other bands, so no split-off energy is given."]}, "run_times": {"this_property": ["r²SCAN+SOC single point with band energies (20 atoms, 36 k-points, with a search for the band edges over many further k-points): 23 s on 16 vCPUs (AMD EPYC)."]}}